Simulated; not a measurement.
{"formula": "C10H16", "space_group": "P-42_1c", "property": "band gap under pressure", "method": {"name": "r²SCAN+rVV10, from cells of slightly less and more volume with the shape and atoms relaxed, at 0 K", "program": "dft", "known_error": "In our tests of r²SCAN on nine mostly stiff crystals without moments, the gap's dE/d ln V was on average 1.0 eV from the measured one and its dE/dP 7 meV per GPa, though a soft crystal's error per GPa can be many times that."}, "notes": ["Its molecules, chains or layers are only weakly bound to one another, so the modulus, and any slope per GPa, is rough.", "The remaining notes are on the crystal's structure and ground state.", "In a crystal of molecules, the gap in r²SCAN+rVV10 was typically 35 to 45% narrower than by G₀W₀ in our tests."], "values": {"gap_slope_with_pressure_meV_per_GPa": 133, "gap_slope_with_log_volume_eV": -1.58, "least_direct_gap_slope_with_log_volume_eV": -1.58, "hydrostatic_bulk_modulus_GPa": 11.9}, "structure": {"cell": {"a": 6.528, "c": 8.593}, "sites": [["C", "4c", 0, 0, 0.2059], ["C", "8e", 0.0326, 0.1891, 0.1032], ["C", "8e", 0.1557, 0.7782, 0.9992], ["H", "8e", 0.023, 0.133, 0.7183], ["H", "8e", 0.0554, 0.3246, 0.1767], ["H", "8e", 0.1334, 0.6422, 0.926], ["H", "8e", 0.2084, 0.2501, 0.4292]], "relaxed_in": "r²SCAN+rVV10", "starting_structure": "a measured one from the Crystallography Open Database"}, "ground_state": {"method": "r²SCAN+rVV10", "program": "dft", "energy_above_hull_meV_per_atom": 47, "band_gap_eV": 5.48, "magnetic_order": "none"}, "notes_on_the_results": {"notes": ["With 2% less and more volume (steps of 0.02 in ln V), and the shape and atoms relaxed, the pressure changes by +0.26 and −0.22 GPa, which is a bulk modulus of 11.9 GPa. Each 1% of volume changes a by 0.35% and c by 0.29%.", "The r²SCAN+rVV10 gap changes by +32 meV when squeezed and by −31 meV when stretched, so dE/d ln V is −1.58 eV and dE/dP is 133.0 meV per GPa.", "The gap stays direct, so the least direct gap has nearly the same slope."]}, "run_times": {"this_property": ["r²SCAN+rVV10 relaxation in a fixed cell, 5 runs (52 atoms, 96 k-points): from 7 s (1 step) to 18 s (5 steps) on 16 vCPUs (AMD EPYC), summing to 59 s.", "r²SCAN+rVV10 single point with band energies, 3 runs (52 atoms, 36 k-points, bands at 15 k-points): 5 to 6 s each on 16 vCPUs (AMD EPYC), summing to 17 s.", "Together these used 20 vCPU-minutes."]}}